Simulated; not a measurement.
{"formula": "ZrI2", "space_group": "P2_1/m", "property": "electric field gradients and quadrupole couplings", "method": {"name": "r²SCAN+rVV10", "program": "dft", "known_error": "In our tests on 74 crystals, 83 quadrupole couplings of various elements lay typically 10% from the measured ones, and within 25% four times in five, though small ones can be far off."}, "notes": ["The gradients are for atoms at rest. Vzz is the tensor's principal value of largest size. A coupling is the size of eQVzz/h, for the isotope's tabulated quadrupole moment Q (Stone, IAEA, INDC(NDS)-0833, 2021). A site's number counts its element's sites in the structure's order.", "Spin–orbit coupling is left out, which can move the gradients at and beside I. In our tests it moved some heavy elements' by next to nothing, and Bi's in Bi₂Se₃ by over half."], "caution": "The crystal's structure or ground state is in some doubt; see the notes after the results.", "values": {"sites": {"Zr1": {"Vzz_1e21_V_per_m2": -2.14, "asymmetry": 0.38, "isotope": "91Zr", "quadrupole_coupling_size_MHz": 9.11, "highest_NQR_line_MHz": 2.66}, "Zr2": {"Vzz_1e21_V_per_m2": -2.1, "asymmetry": 0.45, "isotope": "91Zr", "quadrupole_coupling_size_MHz": 8.92, "highest_NQR_line_MHz": 2.58}, "I1": {"Vzz_1e21_V_per_m2": 11.6, "asymmetry": 0.25, "Vzz_axis": "at 44° to its shortest bond (to Zr)", "isotope": "127I", "quadrupole_coupling_size_MHz": 193, "highest_NQR_line_MHz": 57.2}, "I2": {"Vzz_1e21_V_per_m2": 8.87, "asymmetry": 0.2, "Vzz_axis": "at 34° to its shortest bond (to Zr)", "isotope": "127I", "quadrupole_coupling_size_MHz": 148, "highest_NQR_line_MHz": 43.9}, "I3": {"Vzz_1e21_V_per_m2": 11.6, "asymmetry": 0.27, "Vzz_axis": "at 44° to its shortest bond (to Zr)", "isotope": "127I", "quadrupole_coupling_size_MHz": 192, "highest_NQR_line_MHz": 56.9}, "I4": {"Vzz_1e21_V_per_m2": 9.15, "asymmetry": 0.2, "Vzz_axis": "along c", "isotope": "127I", "quadrupole_coupling_size_MHz": 152, "highest_NQR_line_MHz": 45.3}}}, "structure": {"cell": {"a": 6.863, "b": 3.75, "c": 15.07, "beta": 95.69}, "sites": [["Zr", "2e", 0.1866, 0.25, 0.497], ["Zr", "2e", 0.6877, 0.25, 0.0034], ["I", "2e", 0.1032, 0.25, 0.1092], ["I", "2e", 0.3877, 0.25, 0.8533], ["I", "2e", 0.5547, 0.25, 0.3908], ["I", "2e", 0.9494, 0.25, 0.6466]], "relaxed_in": "r²SCAN+rVV10", "starting_structure": "a measured one from the Crystallography Open Database"}, "ground_state": {"method": "r²SCAN+rVV10", "program": "dft", "energy_above_hull_meV_per_atom": 0, "magnetic_order": "none"}, "notes_on_the_results": {"notes": ["By Löwdin's projections, I1's p orbital along the axis of Vzz holds 1.70 electrons, and the two across it 1.78 each on average; I3's p orbital along the axis of Vzz holds 1.70 electrons, and the two across it 1.78 each on average; I4's p orbital along the axis of Vzz holds 1.68 electrons, and the two across it 1.73 each on average. These counts move charge from anions to cations, so they compare only between sites with like neighbours, and to about 0.03 electron. In our tests an imbalance of under 0.2 electron followed the gradient poorly.", "The remaining notes are on the crystal's structure and ground state.", "In r²SCAN+rVV10, a gap as narrow as this crystal's is often half the real one, or less."]}, "run_times": {"this_property": ["r²SCAN+rVV10 single point with electric field gradients (12 atoms, 100 k-points): 9 s on 16 vCPUs (AMD EPYC).", "r²SCAN+rVV10 single point (12 atoms, 100 k-points): 14 s on 16 vCPUs (AMD EPYC).", "Together these used 6.1 vCPU-minutes."]}}